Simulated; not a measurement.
{"title": "A matched pair for the selective deposition of Ru: Ru(acac)₂(CO)₂, with no inhibitor, on Si₃N₄ and on SiO₂", "precursor": "Ru(acac)₂(CO)₂ [bis(acetylacetonato)dicarbonylruthenium]", "co-reactant": "H₂ [hydrogen]", "series": ["Selective deposition: Ru(acac)₂(CO)₂ [bis(acetylacetonato)dicarbonylruthenium], with no inhibitor, on two surfaces. The first is each member in turn, and the second is amorphous SiO₂ with 4.1 OH per nm²", "Selective deposition: each precursor, with no inhibitor, on two surfaces. The first is amorphous Si₃N₄ with 4.3 NH₂ and 4.3 NH per nm², and the second is amorphous SiO₂ with 4.1 OH per nm²"], "method": "Plane-wave PAW DFT, on periodic slabs. Learned potentials quenched any glass and proposed the poses and paths, and r²SCAN+rVV10 refined the lowest, so it gives the structures, bond lengths and charges. The other functionals' energies are single points on those structures, with hybrids only where the slab has a gap. A lower pose or path may exist, and only a few sorts of first reaction were searched.", "known_errors": "Such calculations failed our test of whether they predict a measured selectivity. A kinetic rule, which we fixed beforehand, turned their energies into a call of growth on one surface, on the other, or with no selectivity. It was right for 22 of 50 published cases (44%), where always saying “no selectivity” is right for 25. Of the 25 selective cases it got 6 and had 3 backwards, and it called 9 of the other 25 selective. Where all the functionals agreed it was right for 19 of 38. On 24 further cases it got 11, as does that same guess. This tests the slabs, the energies and that rule together, and says nothing of any one energy's accuracy. The simpler comparisons of rates that are given here weren't tested themselves, and neither they nor the methods' agreement should be read as a forecast of whether or where a film grows. Each surface is one small, ideal patch, which is taken to stay as it is. A rate is that of the most reactive site that was found, however scarce, so a face with few such sites can seem as reactive as one with many. Steps, grain boundaries, dirt, later reactions, the precursor's decomposition in the gas and the growth of nuclei are left out, so a ratio of first steps' rates isn't a film's selectivity. This method's transition states missed our check against measurements: r²SCAN+rVV10 put 18 of 19, mostly of small molecules on silicon and metals, lower against the gas than experiments do, and was off by 0.38 eV on average (76% of their mean size, or 3.7 decades in a rate at 250 °C), and rev-vdW-DF2 by 0.30 eV (59%). A second check judged r²SCAN+rVV10's mean errors by pass marks that we fixed beforehand. Its measurements are mostly of small molecules, and its desorptions mostly of weakly bound ones, near 200 K. The 55 free-energy barriers to desorption from metals were 22% off, mostly too high, which passes, but is no better than guessing one value for all (rev-vdW-DF2 was 30% off, mostly too low, and misses). Without Au and Ag r²SCAN+rVV10's error is 32%, which would miss. The 31 on bare oxides and graphite were 18% off, which passes (rev-vdW-DF2 was 29% off, and misses). The 20 prefactors of desorption were 1.5 decades off, mostly too high, which only just passes, but is no better than guessing one value for all. The 16 free-energy barriers to a first reaction on metals were 26% off, mostly too low, which misses (rev-vdW-DF2 was 26% off, mostly too low, and misses). The 14 free-energy barriers to a layer's decomposition on metals were 51% off, mostly too high, which misses, and is no better than guessing one value for all (rev-vdW-DF2 was 50% off, and misses). The worst was four times too high, in a perfect layer that left its fragments no free site, and 3 more layers gave no value. The 10 chances that a precursor reacts at a collision were 4.2 decades off, too high in 8, which misses, and is no better than guessing one value for all (rev-vdW-DF2 was 4.0 decades off, too high in 8, and misses). About half of those references are our estimates from the dose that saturates a face, whereas the calculation is for its best site. The 12 chances that H₂ or CH₄ reacts at a collision with a metal were 1.6 decades off, too high in 12, which passes (rev-vdW-DF2 was 1.0 decades off, too high in 10, and passes). The 43 full layers' densities were 27% off, which misses. On metals the outcome was right for 42 of 43 molecules that react on heating, and 18 of 27 that leave whole, which misses. Another 5 of its slowest cases hadn't ended. No rate was checked for a precursor of Mo, Ru or Hf, on a native oxide, or for any precursor on a layer. The Si₃N₄ slab isn't in its lowest form. The values here count from the slab as it was prepared, unless they say otherwise. The SiO₂ slab isn't in its lowest form. The values here count from the slab as it was prepared, unless they say otherwise.", "definitions": "Energies are electronic ones, in eV, with no zero-point term. A binding energy, a top and a reaction energy count from the surface and the molecule apart, and are negative where they lie lower. A reaction's top is its highest saddle, or what stands in for one, and its products may lie higher still. Its barrier is that top above the whole molecule's bound state, as it's given. No barrier was searched between that state and the gas or a path's start, so the desorption barrier is taken as the binding's size. A reaction's values are those of the site where its path was followed, and its product may lie lower at another. A table of the fastest reaction's rates takes each method's own fastest at each temperature. A star marks what is bound to the surface, and ·H a molecule or ligand that has taken up a hydrogen.", "rates": {"about": "Rates are by transition-state theory, from each named method's energies on r²SCAN+rVV10's structures, with a value for each temperature. The spread is the range of the methods' logarithms. rev-vdW-DF2 and optB88-vdW are close kin, so their agreement shows little. Gases are ideal, with their translation, rigid rotation, symmetry number and spin. Calculated vibrations are r²SCAN+rVV10's harmonic ones, of the whole molecule and of the surface's light atoms that it engages. A small imaginary one counts as real, and any under 50 cm⁻¹ is raised to that. Estimated vibrations come from a rule of ours, which turns a gas's rigid motions into soft vibrations and is fitted to calculated ones, so their prefactors are only typical ones. On 919 calculated states, most of them outside that fit, it misses the free energy's thermal part by 12% on average (about 13-fold in a rate at 280 °C), and by far more with bulky ligands, so it's shifted to match a like calculated state where there is one. Every site is taken to cover 0.2 nm², to match the calculated one, to ignore its neighbours and to trap each molecule that strikes it while it's empty. Desorption follows from that by detailed balance. “At once” marks a constant over kT/h, about 10¹³ s⁻¹, where this theory fails and no spread is given. A reaction's rate is how fast an unreacted site is converted for good, if that were its only reaction. A product can fall back until its by-product leaves, or until a further step uses it up, which is assumed to take a second. Only the time that a site spends unreacted is counted, so a rate can exceed that step's. The rate includes the wait for a molecule, so it can't exceed the collisions, and methods that all reach that limit may still differ on the barrier. Tunnelling, other conformers and a weakly bound molecule's free gliding are left out, so the spread isn't the whole error. These are single steps on an ideal face, and not rates of growth.", "celsius": [150, 250, 350], "pressures_Pa": {"precursor": 10, "co-reactant": 100}}, "surfaces": {"Si₃N₄": {"is": "amorphous Si₃N₄ with 4.3 NH₂ and 4.3 NH per nm²", "note": "This is one patch of 1.2 nm² of one glass, whose sites differ from each other and from other patches'. Its top has tetrahedra that share an edge, which may be unusually reactive.", "slab's_band_edges_from_the_vacuum_eV": {"r²SCAN+rVV10": {"highest_filled": -4.53, "lowest_empty": -0.76}, "HSE06-D3(BJ)": {"highest_filled": -5.15, "lowest_empty": -0.75}}}, "SiO₂": {"is": "amorphous SiO₂ with 4.1 OH per nm²", "note": "This is one patch of 1.5 nm² of one glass, whose sites differ from each other and from other patches'. It has strained small rings, and hollows about 5 Å deep.", "slab's_band_edges_from_the_vacuum_eV": {"r²SCAN+rVV10": {"highest_filled": -8.15, "lowest_empty": -1.93}, "HSE06-D3(BJ)": {"highest_filled": -9.09, "lowest_empty": -1.75}}}}, "precursor_on_the_clean_surfaces": {"Si₃N₄": {"cell": "2.33 nm², 210 atoms before the gas, 1×1 k-points and 540 eV", "doubts": ["Some of these results are doubtful; see the notes after them."], "whole_molecule": {"held_by": "3 hydrogen bonds between its O and the face's H", "shortest_distances_Å": {"its O to the face's H": 2.22}, "bader_charge_of_the_bound_molecule_e": -0.04, "binding_energy_eV": {"r²SCAN+rVV10": -1.04, "rev-vdW-DF2": -0.86, "optB88-vdW": -1.21, "HSE06-D3(BJ)": -1.15, "ωB97M-V": -1.18, "spread": "0.35 eV (34%)"}, "vibrations": "calculated", "desorption": {"log10_prefactor_per_second_at_250_C": 19.6, "log10_rate_constant_per_second": {"r²SCAN+rVV10": [8.4, 10.6, 12.0], "rev-vdW-DF2": [10.5, 12.3, "at once"], "optB88-vdW": [6.4, 8.9, 10.6], "HSE06-D3(BJ)": [7.1, 9.5, 11.1], "ωB97M-V": [6.7, 9.2, 10.8], "spread": [4.1, 3.4, null]}}}, "fastest_reaction_by_r²SCAN+rVV10_at_250_C": {"equation": "N–H* + Ru(acac)₂(CO)₂ → N–Ru(acac)(CO)₂* + Hacac", "doubts": ["Some of these results are doubtful; see the notes after them."], "sort": "exchange of its acac with the face's N–H", "lengths_at_its_top_Å": {"N–H, parting": 1.01, "H–O, forming": 2.15, "Ru–N, forming": 2.83}, "barrier_eV": {"r²SCAN+rVV10": 1.4, "rev-vdW-DF2": 1.33, "optB88-vdW": 1.3, "HSE06-D3(BJ)": 1.31, "ωB97M-V": 1.43, "spread": "0.13 eV (9%)"}, "top_eV": {"r²SCAN+rVV10": 0.36, "rev-vdW-DF2": 0.46, "optB88-vdW": 0.09, "HSE06-D3(BJ)": 0.16, "ωB97M-V": 0.25, "spread": "0.37 eV (103%)"}, "reaction_energy_with_the_by_product_in_the_gas_eV": {"r²SCAN+rVV10": 1.17, "rev-vdW-DF2": 1.06, "optB88-vdW": 0.96, "HSE06-D3(BJ)": 0.88, "ωB97M-V": 1.21, "spread": "0.33 eV (28%)"}, "desorption_barrier_of_the_by_product_eV": {"r²SCAN+rVV10": 1.16, "rev-vdW-DF2": 0.92, "optB88-vdW": 1.17, "HSE06-D3(BJ)": 1.04, "ωB97M-V": 1.27, "spread": "0.35 eV (30%)"}, "vibrations": "calculated", "log10_prefactor_per_second_at_250_C": 12.5, "notes_on_the_results": {"doubts": ["Its saddle is very loose, or another motion's."]}}, "log10_rate_of_the_fastest_reaction_per_site_per_second": {"r²SCAN+rVV10": [-10.2, -8.1, -6.9], "rev-vdW-DF2": [-9.8, -8.4, -7.6], "optB88-vdW": [-7.6, -6.0, -4.9], "HSE06-D3(BJ)": [-7.2, -5.7, -5.1], "ωB97M-V": [-8.1, -8.5, -6.7], "spread": [3.0, 2.8, 2.7]}, "other_reactions": [{"equation": "Ru(acac)₂(CO)₂ → RuC₁₂H₁₄O₆*, with new covalent bonds", "r²SCAN+rVV10": {"top_eV": 0.4, "reaction_energy_eV": -0.84}}, {"equation": "Ru(acac)₂(CO)₂ → Ru(acac)₂(CO)* + CO", "doubts": ["Some of these results are doubtful; see the notes after them."], "r²SCAN+rVV10": {"top_eV": 0.99, "reaction_energy_with_the_by_product_in_the_gas_eV": 0.08}, "notes_on_the_results": {"doubts": ["Its saddle is very loose, or another motion's."]}}], "notes_on_the_results": {"doubts": ["D3's coefficients for Ru switch near these structures, by a step of about 0.10 eV for each such atom, so HSE06-D3(BJ)'s values are less sure."]}}, "SiO₂": {"cell": "1.45 nm², 101 atoms before the gas, 1×1 k-points and 540 eV", "doubts": ["Some of these results are doubtful; see the notes after them."], "whole_molecule": {"held_by": "2 hydrogen bonds between its O and the face's H", "shortest_distances_Å": {"its O to the face's H": 1.76}, "bader_charge_of_the_bound_molecule_e": 0.08, "binding_energy_eV": {"r²SCAN+rVV10": -1.33, "rev-vdW-DF2": -1.21, "optB88-vdW": -1.55, "HSE06-D3(BJ)": -1.38, "ωB97M-V": -1.39, "spread": "0.34 eV (26%)"}, "vibrations": "calculated", "desorption": {"log10_prefactor_per_second_at_250_C": 20.5, "log10_rate_constant_per_second": {"r²SCAN+rVV10": [5.7, 8.6, 10.5], "rev-vdW-DF2": [7.1, 9.7, 11.4], "optB88-vdW": [3.1, 6.4, 8.7], "HSE06-D3(BJ)": [5.1, 8.1, 10.0], "ωB97M-V": [5.0, 8.0, 10.0], "spread": [4.0, 3.3, 2.7]}}}, "fastest_reaction_by_r²SCAN+rVV10_at_250_C": {"equation": "O–H* + Ru(acac)₂(CO)₂ → O–Ru(acac)(CO)₂* + Hacac", "doubts": ["Its top is the highest structure on the lowest way through all that DFT's search calculated, and may be no true saddle.", "Its rate, and any one energy for its whole equation, let the by-product leave as the product takes its settled form, which has more bonds to the face. No barrier to that was searched for, so the rate is an upper limit.", "Some of these results are doubtful; see the notes after them."], "sort": "exchange of its acac with the face's O–H", "lengths_at_its_top_Å": {"O–H, parting": 1.04, "H–O, forming": 1.41, "Ru–O, forming": 2.68}, "barrier_eV": {"r²SCAN+rVV10": 1.12, "rev-vdW-DF2": 1.08, "optB88-vdW": 1.03, "HSE06-D3(BJ)": 0.98, "ωB97M-V": 1.16, "spread": "0.18 eV (16%)"}, "top_eV": {"r²SCAN+rVV10": -0.21, "rev-vdW-DF2": -0.13, "optB88-vdW": -0.52, "HSE06-D3(BJ)": -0.4, "ωB97M-V": -0.23, "spread": "0.39 eV (186%)"}, "reaction_energy_with_the_by_product_in_the_gas_eV": {"r²SCAN+rVV10": 0.19, "rev-vdW-DF2": 0.26, "optB88-vdW": 0.15, "HSE06-D3(BJ)": 0.15, "ωB97M-V": 0.14, "spread": "0.12 eV (63%)"}, "vibrations": "calculated", "log10_prefactor_per_second_at_250_C": 12.5, "notes_on_the_results": {"doubts": ["An approximate top stands in for its transition state, so its rate is rough.", "On its path the molecule comes near its periodic image, so the values include that contact."]}}, "log10_rate_of_the_fastest_reaction_per_site_per_second": {"r²SCAN+rVV10": [-1.8, -2.2, -2.5], "rev-vdW-DF2": [-2.7, -3.0, -3.1], "optB88-vdW": [0.0, 0.7, 0.0], "HSE06-D3(BJ)": [0.3, -0.4, -1.0], "ωB97M-V": [-1.6, -2.0, -2.4], "spread": [3.0, 3.7, 3.1]}, "other_reactions": [{"equation": "Ru(acac)₂(CO)₂ → Ru(acac)₂(CO)* + CO", "r²SCAN+rVV10": {"top_eV": 0.81, "reaction_energy_with_the_by_product_in_the_gas_eV": 0.46}}], "notes_on_the_results": {"doubts": ["D3's coefficients for Ru switch near these structures, by a step of about 0.09 eV for each such atom, so HSE06-D3(BJ)'s values are less sure."]}}}, "co_reactant_on_what_the_precursor_leaves_at_250_C": {"Si₃N₄": {"the_fragment": "It's the product of N–H* + Ru(acac)₂(CO)₂ → N–Ru(acac)(CO)₂* + Hacac. The fragment is taken as given. By r²SCAN+rVV10 at 250 °C and 10 Pa it forms at 10^-8.1 s⁻¹ for each site. That first reaction has doubts of its own. An atom that is called the face's may be the fragment's.", "cell": "2.33 nm², 228 atoms before the gas, 1×1 k-points and 540 eV", "whole_molecule": {"held_by": "2 bonds between its H and the face's Ru", "shortest_distances_Å": {"its H to the face's Ru": 1.82}, "its_most_stretched_bond": "H–H, by 10%", "bader_charge_of_the_bound_molecule_e": 0.03, "binding_energy_eV": {"r²SCAN+rVV10": -0.47, "rev-vdW-DF2": -0.32, "optB88-vdW": -0.34, "HSE06-D3(BJ)": -0.45, "ωB97M-V": -0.63, "spread": "0.31 eV (66%)"}, "vibrations": "calculated", "desorption": {"log10_prefactor_per_second_at_250_C": 15.3, "log10_rate_constant_per_second": {"r²SCAN+rVV10": [11.1, 11.9, 12.4], "rev-vdW-DF2": [12.9, "at once", "at once"], "optB88-vdW": [12.6, "at once", "at once"], "HSE06-D3(BJ)": [11.3, 12.1, 12.6], "ωB97M-V": [9.2, 10.4, 11.2], "spread": [3.7, null, null]}}}, "fastest_reaction_by_r²SCAN+rVV10_at_250_C": {"equation": "Ru(acac)(CO)₂* + H₂ → RuH(CO)₂* + Hacac", "sort": "transfer of its hydrogen to the fragment's acac", "lengths_at_its_top_Å": {"H–H, parting": 0.98, "H–O, forming": 1.38, "Ru–H, forming": 1.72}, "barrier_eV": {"r²SCAN+rVV10": 0.99, "rev-vdW-DF2": 0.91, "optB88-vdW": 0.97, "HSE06-D3(BJ)": 1.02, "ωB97M-V": 1.26, "spread": "0.35 eV (35%)"}, "top_eV": {"r²SCAN+rVV10": 0.52, "rev-vdW-DF2": 0.6, "optB88-vdW": 0.63, "HSE06-D3(BJ)": 0.58, "ωB97M-V": 0.64, "spread": "0.12 eV (23%)"}, "reaction_energy_with_the_by_product_in_the_gas_eV": {"r²SCAN+rVV10": 0.26, "rev-vdW-DF2": 0.24, "optB88-vdW": 0.49, "HSE06-D3(BJ)": 0.01, "ωB97M-V": 0.23, "spread": "0.48 eV (185%)"}, "desorption_barrier_of_the_by_product_eV": {"r²SCAN+rVV10": 0.3, "rev-vdW-DF2": 0.22, "optB88-vdW": 0.42, "HSE06-D3(BJ)": 0.22, "ωB97M-V": 0.37, "spread": "0.20 eV (67%)"}, "vibrations": "calculated", "log10_prefactor_per_second_at_250_C": 12.5}, "log10_rate_of_the_fastest_reaction_per_site_per_second": {"r²SCAN+rVV10": [-3.4, -2.1, -1.3], "rev-vdW-DF2": [-4.3, -2.9, -1.9], "optB88-vdW": [-4.7, -3.2, -2.2], "HSE06-D3(BJ)": [-4.1, -2.7, -1.7], "ωB97M-V": [-4.8, -3.3, -2.2], "spread": [1.4, 1.2, 0.9]}}, "SiO₂": {"the_fragment": "It's the product of O–H* + Ru(acac)₂(CO)₂ → O–Ru(acac)(CO)₂* + Hacac. The fragment is taken as given. By r²SCAN+rVV10 at 250 °C and 10 Pa it forms at 10^-2.2 s⁻¹ for each site. That first reaction has doubts of its own. An atom that is called the face's may be the fragment's.", "cell": "1.45 nm², 119 atoms before the gas, 1×1 k-points and 540 eV", "doubts": ["Some of these results are doubtful; see the notes after them."], "whole_molecule": {"held_by": "2 bonds between its H and the face's Ru", "shortest_distances_Å": {"its H to the face's Ru": 1.74}, "its_most_stretched_bond": "H–H, by 13%", "bader_charge_of_the_bound_molecule_e": 0.06, "binding_energy_eV": {"r²SCAN+rVV10": -0.4, "rev-vdW-DF2": -0.38, "optB88-vdW": -0.48, "HSE06-D3(BJ)": -0.61, "ωB97M-V": -0.5, "spread": "0.23 eV (58%)"}, "vibrations": "calculated"}, "fastest_reaction_by_r²SCAN+rVV10_at_250_C": {"equation": "Ru(acac)(CO)₂* + H₂ → RuH(CO)₂* + Hacac", "doubts": ["Its top is the highest structure on the lowest way through all that DFT's search calculated, and may be no true saddle.", "Some of these results are doubtful; see the notes after them."], "sort": "transfer of its hydrogen to the fragment's acac", "lengths_at_its_top_Å": {"H–H, parting": 1.12, "H–O, forming": 1.25, "Ru–H, forming": 1.67}, "barrier_eV": {"r²SCAN+rVV10": 0.87, "rev-vdW-DF2": 0.82, "optB88-vdW": 0.88, "HSE06-D3(BJ)": 0.85, "ωB97M-V": 0.98, "spread": "0.16 eV (18%)"}, "top_eV": {"r²SCAN+rVV10": 0.47, "rev-vdW-DF2": 0.44, "optB88-vdW": 0.4, "HSE06-D3(BJ)": 0.23, "ωB97M-V": 0.48, "spread": "0.25 eV (53%)"}, "reaction_energy_with_the_by_product_in_the_gas_eV": {"r²SCAN+rVV10": 0.74, "rev-vdW-DF2": 0.67, "optB88-vdW": 0.89, "HSE06-D3(BJ)": 0.42, "ωB97M-V": 0.73, "spread": "0.47 eV (64%)"}, "desorption_barrier_of_the_by_product_eV": {"r²SCAN+rVV10": 1.38, "rev-vdW-DF2": 1.3, "optB88-vdW": 1.55, "HSE06-D3(BJ)": 1.33, "ωB97M-V": 1.43, "spread": "0.25 eV (18%)"}, "vibrations": "calculated", "log10_prefactor_per_second_at_250_C": 12.9, "notes_on_the_results": {"doubts": ["An approximate top stands in for its transition state, so its rate is rough."]}}, "log10_rate_of_the_fastest_reaction_per_site_per_second": {"r²SCAN+rVV10": [-2.6, -1.4, -0.6], "rev-vdW-DF2": [-2.2, -1.1, -0.4], "optB88-vdW": [-2.2, -0.8, 0.0], "HSE06-D3(BJ)": [0.3, 0.9, 1.3], "ωB97M-V": [-2.6, -1.5, -0.7], "spread": [2.9, 2.4, 2.0]}, "notes_on_the_results": {"doubts": ["The face has rearranged under the bound molecule, in that 1 of its Ru–O bonds parted. The binding includes that, and no barrier to it was searched for.", "D3's coefficients for Ru switch near these structures, by a step of about 0.09 eV for each such atom, so HSE06-D3(BJ)'s values are less sure."]}}}, "comparison": {"about": "These are calculated steps on ideal slabs, and no forecast of whether or where a film grows, even where the methods agree. A rule that we built on such steps called 22 of 50 published cases of selective deposition rightly (44%), where always saying “no selectivity” gets 25. What follows comes from the same states as the rates above. The precursor's uptake is how often an empty site gains it for at least a second. Where the bound molecule stays that long, every collision is assumed to count, less any that a calculated saddle before that state turns back. Otherwise it's the collisions times the chance of its likeliest reaction that leaves its central atom there. It has a range where a product can fall back or carry that atom off, or where the whole molecule, if it ignored its neighbours, would fill most sites but leaves within a second, as the further step that uses that state up takes a second or no time. Where r²SCAN+rVV10 has a by-product leave within that second, its calculated exit is the further step, and gives no range.", "log10_of_the_precursor's_uptake_on_Si₃N₄_over_that_on_SiO₂": {"r²SCAN+rVV10": [-8.5, -5.9, -4.4], "rev-vdW-DF2": [-7.1, -5.5, -4.4], "optB88-vdW": ["-11.7 to -8.7", -6.7, -4.9], "HSE06-D3(BJ)": [-7.6, -5.3, -4.1], "ωB97M-V": [-6.5, "-6.4 to -5.2", -4.4], "spread": [5.2, 1.5, 0.8]}, "at_250_C": "By r²SCAN+rVV10, on Si₃N₄ the precursor is taken up by reacting (N–H* + Ru(acac)₂(CO)₂ → N–Ru(acac)(CO)₂* + Hacac), at about 10^-8 s⁻¹. On Si₃N₄ that reaction may have an easier way than the one that is given, so the rate may be too low. On SiO₂ the precursor is taken up by reacting (O–H* + Ru(acac)₂(CO)₂ → O–Ru(acac)(CO)₂* + Hacac), at very roughly 10^-2 s⁻¹. On SiO₂ the top is approximate, so the rate is rough. On SiO₂ part of that reaction's way has no calculated top, so the rate may be too high. Its calculated uptake is at least tenfold faster on SiO₂ by all 5 methods."}, "run_times": {"about": "Measured hours of all the calculations that this pair draws on, most of which other records share. A card is a GPU.", "programs": ["dft", "dft", "PET-MAD-S 1.6.0", "dft-python", "simple-dftd3 1.7"], "r²SCAN+rVV10": {"core_hours": 998.9, "card_hours": 0.21}, "rev-vdW-DF2": {"core_hours": 26.41}, "optB88-vdW": {"core_hours": 31.58}, "HSE06-D3(BJ)": {"core_hours": 172.12, "card_hours": 0.01}, "ωB97M-V": {"core_hours": 731.51, "card_hours": 0.02}, "searches, and other runs": {"core_hours": 387.72, "card_hours": 0.34}}}